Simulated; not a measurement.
{"step": "CH3C(CH)(CH3)NH2* → CH3C(C)(CH3)NH2* + H*", "face": "Ni(111)", "about": "Part of a network of reactions for the thermal atomic layer deposition of Ni on itself. The slab was cut from the crystal at rev-vdW-DF2's lattice (a = 3.497 Å), and is 6.1 Å thick, with its lowest 50% of atoms held. It's a magnet in rev-vdW-DF2, with up to 0.7 μB on an atom, and the learned potentials that proposed its structures take no spin. In rev-vdW-DF2's tests of this slab with Cl, CO and an adatom, a finer k-mesh than the energies' moved an energy of adsorption by up to 0.01 eV (0.8%), a wider cell (where the site was the same) by 0.007 eV (0.4%), and more held layers by 0.01 eV (0.6%), where the percentages are of those energies' mean size. r²SCAN+rVV10 makes the clean slab a stronger magnet than rev-vdW-DF2 does (0.81 μB an atom against 0.65), and can stand apart on it: counted from CH₄ and H₂, it puts a C atom 0.48 eV higher, against at most 0.13 on the pure metals without spin.", "method": "Plane-wave PAW DFT in our DFT code. rev-vdW-DF2 made the structures and vibrations, from starts that learned potentials proposed, and r²SCAN+rVV10, optB88-vdW and RPBE are single points on those structures. optB88-vdW is close kin to rev-vdW-DF2, so their agreement shows little, and RPBE has no dispersion, so it binds large fragments too weakly. A star marks what is adsorbed. Each fragment is alone in its cell on a clean face, where a film that grows is crowded and rough. Energies are electronic, with no zero-point energy unless they say so. The slab is Ni64, with its lowest 32 atoms held, in a cell of 0.85 nm² by 25 Å, with a dipole correction. Its k-mesh is 2×2 shifted for structures and 3×3 shifted for energies, which are extrapolated from a Gaussian smearing of 0.2 eV. Each energy had a search for lower electronic states. rev-vdW-DF2's also tested for a magnet, and the other methods have spin only where it found one. Wavenumbers are with the slab held still, so by the reduced mass the stretch of a bond to one of its atoms is too low, by up to about half where that atom is much the lighter. Reactants and products are each at their lowest found, and apart, from runs that aren't among those timed here. Atoms count as bonded within 1.22 times the sum of their covalent radii plus 0.1 Å, and hollows of different stacking aren't told apart.", "search": "The learned potential PET-MAD began 18 scans and 40 guesses with the bonds half made, and refined the lowest, which it also tried at 24 other places. Another learned potential climbed from 32 copies of the lowest tops. DFT tried 2 of the lowest paths, and a lower one may exist. Moves between sites and conformers are taken to be faster than the step. One calculator jumped between all these structures, which is the likely cause of any warning on its trajectory's energy.", "known_errors": ["Against 15 barriers of small molecules on Ru, Rh, Ir and NiAl, derived from measurements (three are those of functionals that match molecular beams, one of them RPBE), the mean absolute error was 0.41 eV (46% of the mean size) in rev-vdW-DF2, 0.50 (55%) in r²SCAN+rVV10, 0.35 (39%) in optB88-vdW and 0.16 (18%) in RPBE. On average rev-vdW-DF2 put the 7 from the gas 0.56 eV (77%) too low, the 5 splittings on the surface 0.29 eV (31%) too low and the 3 recombinations 0.28 eV (22%) too high. In rev-vdW-DF2, 29 differences between them of over 0.2 eV (0.87 on average) were 58% off, and 86% had the right sign. So rev-vdW-DF2 missed our pass mark (0.2 eV and 25%, with differences under 50% off and 85% right in sign). RPBE met it. Trends between faces are barely tested. No measured case had a halogen, a precursor or a large ligand, or was on Mo or a silicide.", "A random 162 steps were searched again on PET-MAD alone, about three times as hard and from another seed. In rev-vdW-DF2 its top was over 0.1 eV lower (about 14% of a typical barrier) in 24, and that much higher in 11. Only 10 of the lower ones were converged saddles that lead to the products, and those were at most 0.5 eV lower.", "As a test of the program alone, VASP made r²SCAN+rVV10 single points on the same structures for 1099 steps of smaller fragments without spin. Its barriers differed from our DFT code's by a mean 0.004 eV (0.6% of their mean size), and by at most 0.03."], "outcome": "The top is a saddle that was converged on DFT's forces, with a negative curvature along its mode. DFT relaxations from its two sides gave the structures before and after it. Those could stop at 0.05 eV/Å, so either may be a shelf and no true minimum.", "top_above_the_reactants_eV": {"rev-vdW-DF2": 0.38, "r²SCAN+rVV10": 0.47, "optB88-vdW": 0.4, "RPBE": 0.43, "range": "0.09 eV, 21% of their mean size (0.09 eV without RPBE)"}, "reaction_energy_eV": {"rev-vdW-DF2": -0.27, "r²SCAN+rVV10": -0.18, "optB88-vdW": -0.25, "RPBE": -0.22, "range": "0.09 eV, 39% of their mean size (0.09 eV without RPBE)", "signs": "agree"}, "rates": {"about": "By transition-state theory, at kT/h over the highest in free energy of the top and the two sides, with no tunnelling, diffusion or count of equivalent paths. Where two fragments meet, a constant is per site, and is to be multiplied by both coverages. The adsorbate's atoms vibrate harmonically on a rigid slab, with imaginary modes and those under 50 cm⁻¹ raised to that, which understates the entropy of what is loosely bound.", "°C": [200, 300, 400], "forward": {"rev-vdW-DF2_zero_point_change_to_the_top_eV": -0.11, "rev-vdW-DF2_prefactor_over_the_top_at_300_°C_per_s": "7.9e+12", "log10_rate_constant_per_s": {"rev-vdW-DF2": [10.0, 10.6, 11.0], "r²SCAN+rVV10": [9.1, 9.8, 10.3], "optB88-vdW": [9.8, 10.4, 10.8], "RPBE": [9.5, 10.1, 10.6], "range": [0.9, 0.8, 0.7], "range_without_RPBE": [0.9, 0.8, 0.7]}}, "backward": {"rev-vdW-DF2_zero_point_change_to_the_top_eV": -0.03, "rev-vdW-DF2_prefactor_over_the_top_at_300_°C_per_s": "1.4e+13", "log10_rate_constant_per_s": {"rev-vdW-DF2": [6.5, 7.8, 8.6], "r²SCAN+rVV10": [6.6, 7.8, 8.6], "optB88-vdW": [6.5, 7.7, 8.6], "RPBE": [6.5, 7.7, 8.6], "range": [0.1, 0.1, 0.0], "range_without_RPBE": [0.1, 0.1, 0.0]}}}, "in_rev-vdW-DF2": {"apart": {"CH3C(CH)(CH3)NH2*": "C to 3 Ni; H to 1 Ni; N to 1 Ni", "CH3C(C)(CH3)NH2*": "C to 3 Ni; N to 1 Ni", "H*": "H to 3 Ni"}, "along_the_path": {"before": {"eV_against_the_top_on_the_structures_mesh": -0.38, "parting_C1–H2_Å": 1.15, "bonded": "C to 3 Ni; H to 1 Ni; N to 1 Ni"}, "top": {"eV_against_the_top_on_the_structures_mesh": 0.0, "parting_C1–H2_Å": 1.72, "bonded": "C to 3 Ni; H to 1 Ni; N to 1 Ni"}, "after": {"eV_against_the_top_on_the_structures_mesh": -0.7, "parting_C1–H2_Å": 3.16, "bonded": "C to 3 Ni; H to 3 Ni; N to 1 Ni"}}, "at_the_top": {"bonds_to_the_slab_Å": {"C1–Ni(s)": [1.85, 1.86, 1.87], "H2–Ni(s)": [1.49], "N12–Ni(s)": [2.05]}, "own_bonds_Å": {"C1–C3": 1.52, "C3–C4": 1.53, "C3–C8": 1.53, "C3–N12": 1.53}, "bader_charge_e": -0.31, "bader_charges_e": {"C1": -0.41, "C3": 0.31, "C4": 0.01, "C8": 0.01, "N12": -0.95}, "work_function_eV": {"clean": 5.33, "with_it": 3.93}, "d_band_centre_of_the_bonded_atoms_when_clean_eV": -1.46, "moment_of_the_cell_μB": {"clean": 41.45, "with_it": 39.8}, "largest_move_of_a_slab_atom_Å": 0.21, "wavenumbers_cm-1": "672i 71 95 137 228 239 254 272 305 330 378 393 495 544 567 607 761 885 914 977 981 993 1035 1134 1191 1248 1340 1362 1419 1430 1436 1449 1559 1883 2922 2926 2992 2994 3013 3017 3333 3410", "structure_Å": "C1 0.00 0.00 1.20; H2 0.03 -1.65 1.70; C3 0.00 0.71 2.55; C4 1.26 0.38 3.35; H5 2.16 0.68 2.80; H6 1.24 0.89 4.33; H7 1.33 -0.70 3.52; C8 -1.26 0.38 3.35; H9 -1.33 -0.71 3.51; H10 -1.24 0.87 4.33; H11 -2.16 0.69 2.80; N12 0.00 2.20 2.21; H13 0.83 2.65 2.61; H14 -0.83 2.65 2.62; Ni(s) 0.00 -1.59 0.21; Ni(s) -1.29 0.53 -0.03; Ni(s) 1.28 0.53 -0.03; Ni(s) -0.01 2.66 0.21"}}, "run_times": ["a search for a fragment's poses with the learned potential PET-MAD (78 atoms): 685 s on 16 vCPUs (Intel Xeon).", "a search for a step's saddles with the learned potential PET-MAD (78 atoms): 1,092 s on 16 vCPUs (AMD EPYC).", "rev-vdW-DF2 search for a saddle and its ends in our DFT code, with the learned potential PET-MAD choosing the steps, 2 runs (78 atoms): 594 to 893 s each on 16 vCPUs (AMD EPYC, Intel Xeon).", "rev-vdW-DF2 relaxation of a slab in our DFT code (64 atoms): 78 s on 16 vCPUs (AMD EPYC).", "rev-vdW-DF2 single point on a slab in our DFT code, with a search for lower electronic states, 3 runs (64 to 78 atoms): 123 to 553 s each on 16 vCPUs (AMD EPYC, Intel Xeon).", "r²SCAN+rVV10 single point on a slab in our DFT code, with a search for lower electronic states, 2 runs (64 to 78 atoms): 859 to 1,001 s each on 16 vCPUs (AMD EPYC, Intel Xeon).", "optB88-vdW single point on a slab in our DFT code, with a search for lower electronic states, 2 runs (64 to 78 atoms): 463 to 845 s each on 16 vCPUs (Intel Xeon).", "RPBE single point on a slab in our DFT code, with a search for lower electronic states, 2 runs (64 to 78 atoms): 175 to 187 s each on 16 vCPUs (AMD EPYC, Intel Xeon).", "searches for saddles and their ends with a learned potential, and not DFT (78 atoms): 20 s on one shared H100.", "rev-vdW-DF2 force constants of an adsorbate by finite differences in our DFT code, 3 runs (78 atoms): 386 to 994 s each on 16 vCPUs (AMD EPYC, Intel Xeon)."]}